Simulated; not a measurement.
{"property": "capture of carriers at a defect's level", "host": "diamond", "formula": "C", "space_group": "Fd-3m", "defect": "Na on a site of C", "symbol": "Na_C", "level": "(+1/0)", "method": "Every value is calculated by DFT, and not measured, in our plane-wave PAW DFT code. Each is under its method's name: the screened hybrid HSE06; DD-r²SCAN, which is r²SCAN with a share of 1/ε∞ = 0.173 of unscreened exact exchange; the middle-range hybrid HISS; or plain r²SCAN, whose gap is too narrow. The cell has 216 sites, on r²SCAN's lattice, with a shifted 2×2×2 k-mesh and smooth cutoffs centred on 390 eV (HSE06, DD-r²SCAN, HISS and r²SCAN). Each charge's start came from a search of many sites, shapes and spins in r²SCAN and HSE06. HSE06 relaxed those starts. To find two states that a downhill path joins, one charge's structure is then given the other charge and relaxed. Each method relaxed both states at those spins, and followed each along the line through the minima, with closed shells kept unpolarised. Lower electronic states were searched for at both minima's structures, and not at the other points. The points take a looser SCF tolerance than the default, which moved a test's energy by under 0.2 meV. Where the carrier leaves its orbital on the defect, the difference of the two curves is extended as a straight line. Levels have Kumagai and Oba's correction (Phys. Rev. B 89, 195205), and count from that method's own band edges. Cross-sections follow Alkauskas, Yan and Van de Walle (Phys. Rev. B 90, 075202), on each method's anharmonic curves. All take HSE06's electron–phonon coupling with the bands within 26 meV of the edge, uncorrected for the cell's charge, and a point charge's Sommerfeld factor at HSE06's harmonic mean mass. That analysis is by our own code. There is no spin–orbit coupling, dispersion term, vibrational entropy or narrowing of the gap by vibrations.", "lab_check": {"result": "This kind missed most of the marks that were set before it was compared with measurements. Only its levels passed. The figures are HSE06's, mostly for Si, Ge and GaN, and no gate oxide or silicon nitride was checked.", "levels": "Passed in HSE06 and DD-r²SCAN, and missed in the other two. 55 of 57 were found, and missed by 0.13 eV on average (10% of the gap), and by up to 0.67. DD-r²SCAN's missed by 0.13, HISS's by 0.18 and r²SCAN's by 0.28. Differences within a host missed by 0.14 eV, which is 90% of their mean size, though those over 0.2 eV had the right sign in 93% of pairs. The only three in oxides (Ga₂O₃ and ZnO) were all about 0.4 eV too shallow (34 to 71% of their depth). HSE06's gaps of GaN and AlN are 8% too narrow, and the other hybrids' 5 to 16% too wide. Oxides' gaps may be further off.", "relaxation_energies": "Missed. 20 were too large by 0.17 eV on average (53% of the measured mean), as an offset and not a factor, and the other hybrids' were larger still. In GaN about 0.07 eV of that comes from how the measured ones are defined. Changes within a host were good to 28%, and those over 0.1 eV had the right sign in 96% of pairs. Ten phonon energies were 37% too low, largely as they leave out the ions beyond the cell.", "light": "Missed. All 16 energies were too low, by 0.45 eV on average (17%; DD-r²SCAN's missed by 12% and HISS's by 11%) and by up to 1.3 in ZnO, though changes over 0.2 eV within a host all had the right sign. Ten widths in GaN were within 11% on average, but their order was unreliable.", "cross_sections": "Missed badly. 30 of 44 got a value. The 16 that release under three times their relaxation energy were off by a median factor of 10, and by up to 10⁵. The other 14 were off by a median factor of about 6,000, and by up to 10¹⁰ or more, nearly all too low, as were all 7 at attractive centres.", "barriers": "Missed. The cross-sections' own had a value for only 11, which missed by 0.02 eV on average, or as much as their size. Of the 16 classical barriers on the curves, 8 were under 0.1 eV, and the rest were 0.12 to 2.3 eV. So a high barrier or a small cross-section here doesn't show that the real capture is slow."}, "known_error": "A random sample, of 69 levels of 25 defects, was repeated in HSE06 in a cell about twice as large, at one k-point. In gaps over 2 eV the levels moved by 0.3% of the gap on average, the relaxation energies by 1.5% of their mean and the barriers by 5% of theirs. In narrower gaps those were 1.3%, 7% and 27%, the last mostly in a few cases. Cross-sections typically moved under twofold, but at worst by over 10⁵ (in Ge). By the later, fuller set of those repeats, about one in nine distances between the minima, and one in seven Huang–Rhys factors, moved by 10% or more. Searching 26 crossings in all coordinates changed their barriers by about 20% of their mean, and lowered 5 by over 0.1 eV. In a small cell, VASP's HSE06 repeated 172 sums of the two relaxation energies to 0.3% of their mean in the wider gaps, and to 0.5% in the narrower. In one more it ended in another electronic state, and was 55% higher. A barrier that rests on an extended curve is rough. Searching 47 defects again, with three times the random moves, found a state that was over 0.1 eV lower at 5 of their 154 stable charges (3%), all in oxides.", "definitions": "Q is the mass-weighted distance along the straight line from the higher charge's minimum (x = 0) to the lower's (x = 1). A charge's relaxation energy is its energy at the other's structure above its own minimum. Its phonon energy is from the cell's curvature along Q about that minimum, and its Huang–Rhys factor counts the phonons in its relaxation. A barrier on the curves is the least classical energy at which the two states meet, with the carrier at its band's edge. Tunnelling or a crossing off the line can make a real activation energy far lower, and a repulsive centre's field adds to it. Marcus's is (released − λ)²/4λ, for the mean relaxation energy λ, where the two are within twofold. A capture is inverted if it releases more than the final charge's relaxation energy. Light's energies are vertical ones, between the level and that band's edge. They're given where they lie in the gap and both charges keep the carrier on the defect, and don't show that it glows. A width is at half height, for a Gaussian. It takes one vibration along the line for all those in the cell, and so is narrower than they would give wherever soft and stiff ones both take part. A cross-section is for direct capture by many phonons alone, into one final structure, and is the coefficient over √(3kT/m), with the density-of-states mass. It leaves out capture through excited or hydrogen-like states, other vibrations, Auger capture and light, so a real one can be far larger. The carrier is taken to be in its band, though many oxides trap holes by themselves. A host's atom between the sites, with an empty site beside it, has sometimes just swung aside by about 1 Å, with its bonds whole. A small v is a vacancy.", "notes_with_values_in_HSE06_unless_they_name_another_method": ["Some of these results are doubtful; see the notes after them."], "band_gap_eV": {"HSE06": 5.29, "DD-r²SCAN": 5.59, "HISS": 6.02, "r²SCAN": 4.36}, "level_above_valence_band_eV": {"HSE06": 1.44, "DD-r²SCAN": 1.71, "HISS": 2.0, "r²SCAN": 0.97}, "distance_between_the_minima_u½Å": {"HSE06": 0.26, "DD-r²SCAN": 0.26, "HISS": 0.27, "r²SCAN": 0.24}, "longest_move_of_an_atom_Å": {"HSE06": 0.03, "DD-r²SCAN": 0.03, "HISS": 0.03, "r²SCAN": 0.03}, "states": [{"charge": 1, "net_spin_μB": 2, "structure_in_HSE06": "One Na lies on a 4-fold site of C, with 12 C at 1.91 to 2.56 Å. Only an atom's twelve nearest neighbours are counted, and others may be as near as the last.", "relaxation_energy_eV": {"HSE06": 0.06, "DD-r²SCAN": 0.06, "HISS": 0.07, "r²SCAN": 0.05}, "phonon_energy_meV": {"HSE06": 85, "DD-r²SCAN": 86, "HISS": 87, "r²SCAN": 89}, "Huang_Rhys_factor": {"HSE06": 0.7, "DD-r²SCAN": 0.72, "HISS": 0.75, "r²SCAN": 0.61}}, {"charge": 0, "net_spin_μB": 3, "structure_in_HSE06": "One Na lies on a 4-fold site of C, with 12 C at 1.90 to 2.56 Å. Only an atom's twelve nearest neighbours are counted, and others may be as near as the last.", "relaxation_energy_eV": {"HSE06": 0.06, "DD-r²SCAN": 0.06, "HISS": 0.06, "r²SCAN": 0.05}, "phonon_energy_meV": {"HSE06": 84, "DD-r²SCAN": 85, "HISS": 85, "r²SCAN": 88}, "Huang_Rhys_factor": {"HSE06": 0.69, "DD-r²SCAN": 0.7, "HISS": 0.72, "r²SCAN": 0.6}}], "electron_capture": {"reaction": "Na_C(+1) + e⁻ → Na_C(0)", "centre": "attractive", "energy_released_eV": {"HSE06": 3.86, "DD-r²SCAN": 3.88, "HISS": 4.02, "r²SCAN": 3.39}, "barrier_on_the_curves_eV": {"HSE06": "over 2.5", "DD-r²SCAN": "over 2.5", "HISS": "over 2.5", "r²SCAN": "over 2.5"}, "Marcus's_barrier_eV": {"HSE06": "over 2.5", "DD-r²SCAN": "over 2.5", "HISS": "over 2.5", "r²SCAN": "over 2.5"}, "emitted_light_eV": {"HSE06": 3.8, "DD-r²SCAN": 3.82, "HISS": 3.95, "r²SCAN": 3.33}, "its_width_at_0_K_eV": {"HSE06": 0.16, "DD-r²SCAN": 0.16, "HISS": 0.17, "r²SCAN": 0.16}, "absorbed_light_that_frees_the_carrier_eV": {"HSE06": 3.92, "DD-r²SCAN": 3.94, "HISS": 4.08, "r²SCAN": 3.44}, "doubts_on_the_cross_section": "In HSE06 the capture releases over three times its relaxation energy, where one vibration gives far too little, and other routes usually take over. The coupling is that of one of several orbitals of nearly the same energy, so the carrier's own may differ. An attractive centre often captures much faster through its hydrogen-like states.", "direct_multiphonon_cross_section_at_300_K_cm²": {"HSE06": "under 1e-24", "DD-r²SCAN": "under 1e-24", "HISS": "under 1e-24", "r²SCAN": "under 1e-24"}, "in_HSE06": {"coupling_eV_per_u½Å": 0.0066, "coupling_taken_at": "Na_C(0)", "Sommerfeld_factor_at_300_K": 17.0}}, "hole_capture": {"reaction": "Na_C(0) + h⁺ → Na_C(+1)", "centre": "neutral", "energy_released_eV": {"HSE06": 1.44, "DD-r²SCAN": 1.71, "HISS": 2.0, "r²SCAN": 0.97}, "barrier_on_the_curves_eV": {"HSE06": "over 2.5", "DD-r²SCAN": "over 2.5", "HISS": "over 2.5", "r²SCAN": "over 2.5"}, "Marcus's_barrier_eV": {"HSE06": "over 2.5", "DD-r²SCAN": "over 2.5", "HISS": "over 2.5", "r²SCAN": "over 2.5"}, "emitted_light_eV": {"HSE06": 1.38, "DD-r²SCAN": 1.65, "HISS": 1.94, "r²SCAN": 0.92}, "its_width_at_0_K_eV": {"HSE06": 0.17, "DD-r²SCAN": 0.17, "HISS": 0.18, "r²SCAN": 0.16}, "absorbed_light_that_frees_the_carrier_eV": {"HSE06": 1.49, "DD-r²SCAN": 1.77, "HISS": 2.06, "r²SCAN": 1.02}, "doubts_on_the_cross_section": "In HSE06 the capture releases over three times its relaxation energy, where one vibration gives far too little, and other routes usually take over.", "direct_multiphonon_cross_section_at_300_K_cm²": {"HSE06": "under 1e-24", "DD-r²SCAN": "under 1e-24", "HISS": "under 1e-24", "r²SCAN": 5.6e-24}, "in_HSE06": {"coupling_eV_per_u½Å": 0.016, "coupling_taken_at": "Na_C(+1)", "Sommerfeld_factor_at_300_K": 1.0}}, "agreement_between_methods": {"the_level_lies": {"in the gap's lower half": "HSE06, DD-r²SCAN, HISS and r²SCAN"}, "the_lower_barrier_on_the_curves_is": {"neither, within 0.05 eV or both too high": "HSE06, DD-r²SCAN, HISS and r²SCAN"}, "the_electron's_capture_is": {"inverted": "HSE06, DD-r²SCAN, HISS and r²SCAN"}, "the_hole's_capture_is": {"inverted": "HSE06, DD-r²SCAN, HISS and r²SCAN"}, "range_of_λ_among_the_hybrids_as_percent_of_its_mean": 7}, "atoms_in_HSE06": {"bonds_and_near_distances_that_change_most_Å_from_+1_to_0": ["C4–Na1 1.932 → 1.900", "C7–Na1 2.529 → 2.558", "C6–Na1 2.529 → 2.558", "C5–Na1 2.529 → 2.557", "C8–Na1 2.578 → 2.557", "C9–Na1 2.578 → 2.557"], "columns": "atom | place at x = 0, in Å from the defect's middle | move to x = 1, in Å | moments at x = 0 and 1, in μB", "nearest_atoms": ["Na1 | 0.00 0.00 0.00 | 0.02 -0.02 0.02 | 0.11 0.17", "C1 | 1.14 1.09 -1.09 | -0.02 -0.01 0.01 | 0.49 0.41", "C2 | -1.09 -1.14 -1.09 | 0.01 0.02 0.01 | 0.49 0.41", "C3 | -1.09 1.09 1.14 | 0.01 -0.01 -0.02 | 0.49 0.41", "C4 | 1.11 -1.11 1.11 | 0.00 0.00 0.00 | -0.43 0.41", "C5 | 0.03 1.79 -1.79 | 0.00 0.00 0.00 | 0.04 0.03", "C6 | -1.79 -0.03 -1.79 | 0.00 0.00 0.00 | 0.04 0.03", "C7 | -1.79 1.79 0.03 | 0.00 0.00 0.00 | 0.04 0.03", "C8 | 1.82 -1.82 0.03 | 0.00 0.00 0.01 | -0.03 0.03", "C9 | 1.82 -0.03 1.82 | 0.00 -0.01 0.01 | -0.03 0.03"]}, "curves_in_HSE06": {"columns": "x | Q in u½Å | the cell's energy in eV above its own minimum, of Na_C(+1) | of Na_C(0). Brackets mark a point that the curve leaves out, as one charge's electrons are changing their state there or before it, and a dash one that wasn't obtained.", "points": ["-6.72 | -1.76 | 2.596 | 3.324", "-4.90 | -1.28 | 1.396 | 1.965", "-3.19 | -0.83 | 0.597 | 1.000", "-1.53 | -0.40 | 0.138 | 0.368", "0.00 | 0.00 | 0.000 | 0.058", "0.25 | 0.07 | 0.004 | 0.033", "0.50 | 0.13 | 0.015 | 0.015", "0.75 | 0.20 | 0.034 | 0.004", "1.00 | 0.26 | 0.060 | 0.000", "2.55 | 0.67 | 0.393 | 0.141", "4.19 | 1.10 | 1.069 | 0.603", "5.84 | 1.53 | 2.096 | 1.404", "7.56 | 1.98 | 3.538 | 2.605"]}, "host_crystal": {"primitive_cell_Å": ["0.0000 1.7799 -1.7799", "-1.7799 -1.7799 0.0000", "0.0000 1.7799 1.7799"], "supercell_matrix": [[-3, 0, 3], [-3, 0, -3], [-3, -6, -3]], "nearest_image_Å": 10.7, "means_over_directions_in_r²SCAN": {"optical_permittivity": 5.78, "static_permittivity": 5.78}, "masses_of_one_band_and_valley_in_HSE06": {"electron": {"density_of_states": 0.48, "harmonic_mean": 0.37}, "hole": {"density_of_states": 0.61, "harmonic_mean": 0.33}}}, "notes_on_the_results": {"notes_with_values_in_HSE06_unless_they_name_another_method": ["This Na_C(+1) lies 0.07 eV above the lowest that was found at that charge, which has a net spin of 0 μB against this one's 2. The level between the two charges' lowest states is at 1.50 eV from the valence band's edge.", "Na_C(+1) has opposed moments, and may be a broken-symmetry stand-in for its true spin state.", "One carrier changes the net spin by only 1 μB, so no single capture joins the two charges' lowest states."]}, "run_times": ["HSE06 relaxation and search for lower electronic states in our DFT code, 4 runs (216 atoms): 25 to 49 s each on one H100.", "HSE06 in our DFT code: both charges' relaxations, the points of both curves, and the searches for lower electronic states (216 atoms): 200 s on one H100.", "HSE06 relaxation of the perfect supercell, and band edges in the primitive cell, in our DFT code (216 atoms): 9 s on one H200.", "HSE06 electron–phonon couplings with the band edges in our DFT code (216 atoms): 121 s on one H100.", "DD-r²SCAN in our DFT code: both charges' relaxations, the points of both curves, and the searches for lower electronic states (216 atoms): 234 s on one H100.", "DD-r²SCAN relaxation of the perfect supercell, and band edges in the primitive cell, in our DFT code (216 atoms): 15 s on one H200.", "HISS in our DFT code: both charges' relaxations, the points of both curves, and the searches for lower electronic states (216 atoms): 228 s on one H100.", "HISS relaxation of the perfect supercell, and band edges in the primitive cell, in our DFT code (216 atoms): 27 s on one H200.", "r²SCAN in our DFT code: both charges' relaxations, the points of both curves, and the searches for lower electronic states (216 atoms): 986 s on 32 vCPUs (AMD EPYC 9755).", "r²SCAN relaxation of the perfect supercell, and band edges in the primitive cell, in our DFT code (216 atoms): 27 s on 32 vCPUs (Intel Xeon)."]}